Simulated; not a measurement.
{"formula": "CaLa2F8", "space_group": "C2/m", "property": "lattice thermal conductivity", "of": {"temperature_K": 600}, "method": {"name": "the phonons' Boltzmann equation with three-phonon, four-phonon and isotope scattering, and wave-like tunnelling between branches, on forces from r²SCAN", "program": "The DFT code, phono3py 4.13 and FourPhonon 1.3, with our own scripts for the force constants", "known_error": "In our tests near 300 K, some in PBEsol, crystals that were too anharmonic for this method or had imaginary modes came out at 0.3 to 4 times the measured value."}, "notes": ["The crystal is taken as perfectly ordered, and any mixing of its elements on one kind of site, as in a solid solution, would usually lower the conductivity, and greatly if their masses differ widely.", "An element's sites are numbered in the order in which the structure lists them.", "Wavevectors q are in the reciprocal axes of the conventional cell.", "The remaining notes are on the crystal's structure and ground state.", "The gap of a halide in r²SCAN is typically 25 to 35% too narrow, by our tests."], "caution": "Some of these results are doubtful; see the notes after them.", "values": {"conductivity_W_per_m_K": null}, "structure": {"cell": {"a": 14.123, "b": 4.007, "c": 5.624, "beta": 111.75}, "sites": [["Ca", "2a", 0, 0, 0], ["La", "4i", 0.3327, 0, 0.3287], ["F", "4i", 0.0959, 0, 0.4321], ["F", "4i", 0.1662, 0, 0.9574], ["F", "4i", 0.2879, 0, 0.6953], ["F", "4i", 0.4791, 0, 0.2151]], "relaxed_in": "r²SCAN", "starting_structure": "a calculated one from the Alexandria database"}, "ground_state": {"method": "r²SCAN", "program": "dft", "energy_above_hull_meV_per_atom": 32, "magnetic_order": "none"}, "notes_on_the_results": {"notes": ["The conductivity isn't settled, since at 600 K the calculated widths of its phonons are on average 12.6% of their frequencies, and we trust this perturbation theory only up to 8%. The fitted force constants give no imaginary phonon.", "The solution itself came to 1.31 W/(m K), as a mean over directions. That and the figures below may be far off, and count as no values. In our tests, crystals that were too anharmonic mostly came out at 0.4 to 0.9 times their measured conductivities, but CuI at 4 times. The force constants were fitted to the forces in 128 randomly displaced supercells, with Born charges found by perturbation theory with r²SCAN.", "By direction, the solution came to 1.15 W/(m K) along a, 1.52 along b and 1.32 along c, and its principal values are 1.09, 1.33 and 1.52. The lowest lies 6° from the normal to b and c.", "The heat capacity is 2.99 MJ/(m³ K). In displacements as large as classical thermal motion's, the cubic forces are 23% of the harmonic ones. The strongest bonds set that figure, which says little of a loosely held atom. Over all the modes, most of which carry little heat, the phonons' widths are on average 12.6% of their frequencies. Four-phonon collisions make 18% of the scattering of those that carry the heat.", "Half of the heat is carried by phonons below 56 cm⁻¹, and nine tenths below 202, in a spectrum that reaches 475. Half is carried by free paths of over 4.4 nm, in modes that hold 0.81% of the heat capacity. Half is carried by phonons that are faster than 2.6 km/s, and half by those that live longer than 1.4 ps. These medians follow whichever modes still carry the heat, so more scattering can raise them.", "By frequency, in steps of 50 cm⁻¹ from zero, the shares of the heat are 43, 31, 11, 5, 3 and 3%, with 4% above 300. By branch, counted from the lowest at each wavevector, the first 6 carry 21, 29, 19, 5, 3 and 3%, and the other 27 together 20%.", "These are the 8 modes with the largest shares of the heat on this mesh of 702 wavevectors, each with its number of equivalent wavevectors, its frequency, speed and lifetime, and their joint share: branch 3 at q = (0, 1/13, 0), ×2, 39 cm⁻¹, 6.0 km/s, 6.2 ps, 4.1%; branch 3 at q = (1/3, 1/13, 0), ×4, 55 cm⁻¹, 5.2 km/s, 2.4 ps, 2.5%; branch 1 at q = (0, 0, 1/9), ×2, 19 cm⁻¹, 3.3 km/s, 11 ps, 2.4%; branch 2 at q = (0, 1/13, 0), ×2, 22 cm⁻¹, 3.3 km/s, 9.5 ps, 1.9%; branch 2 at q = (0, 0, 1/9), ×2, 24 cm⁻¹, 3.3 km/s, 8.2 ps, 1.9%; branch 2 at q = (0, 1/13, 1/9), ×4, 25 cm⁻¹, 3.0 km/s, 5.7 ps, 1.8%; branch 3 at q = (0, 1/13, 1/9), ×4, 56 cm⁻¹, 5.7 km/s, 1.5 ps, 1.7%; branch 1 at q = (0, 1/13, 0), ×2, 17 cm⁻¹, 2.6 km/s, 13 ps, 1.7%. The modes nearest Γ also stand for the longer waves that the mesh misses, so their shares, and those of the lowest frequencies, depend on the mesh. The four-phonon rates are sampled at random, so the lifetime and share of a mode that is scattered mostly that way can be far off.", "It would be 13% higher without four-phonon scattering, the same with one isotope of each element, and the same by relaxation times. Tunnelling between modes gives 48% of it, or 0.64 W/(m K), which is left out of the shares of the heat above. Our own correction for the longest sound waves, which phono3py's mesh samples poorly, gives 7% of the conductivity. In grains of 100 nm, whose walls scatter every phonon, it is 1.25 W/(m K), or 95% as much. That includes 0.64 W/(m K) of tunnelling, which was calculated again with the walls' scattering added to the modes' widths. Of the heat in those grains, tunnelling aside, half is carried below 59 cm⁻¹ and nine tenths below 215, and the lowest three branches carry 66%. With tunnelling, the conductivity within such a grain is 1.10 W/(m K) along a, 1.44 along b and 1.26 along c. Tunnelling isn't calculated again for the mean values without four-phonon scattering and with one isotope of each element, but is held at 0.64 W/(m K).", "By the fitted force constants, the lowest optical mode at Γ is 65 cm⁻¹, with 88% of its kinetic energy on F (45% on F1 and 30% on F4); and the lowest mode of the waves that double the cell, at q = (0, 0, 1/2), is 49 cm⁻¹, with 77% of its kinetic energy on La and 18% on F. A mode can be low because its atoms are heavy, so these shares needn't show which atom is held most loosely.", "At 600 K its phonons are strongly damped. Heat then also shifts their frequencies, which is left out, and can change the value by a third or more.", "A separate calculation of its harmonic spectrum, by frozen waves, found no imaginary mode at its own wavevectors."]}, "run_times": {"this_property": ["Drawing of randomly displaced supercells: 2 s on 4 vCPUs (AMD EPYC).", "r²SCAN single point, 120 runs: from 10 s (44 atoms, 4 k-points) to 25 s (55 atoms, 6 k-points) on 4 vCPUs, summing to 34 min.", "r²SCAN single point, 12 runs (55 atoms): from 7 s to 12 s (both of those: 2×2×2 k-mesh) on 16 vCPUs (AMD EPYC), summing to 2.0 min.", "r²SCAN DFPT permittivity and Born charges with their ground state (11 atoms, 64 k-points, further k-points of its own for the field's response): 9 s on 16 vCPUs (AMD EPYC).", "phono3py and FourPhonon, phonon Boltzmann transport with three-phonon scattering and randomly sampled four-phonon processes, after a fit of force constants to given forces (11 atoms, 702 three-phonon q-points): 6.0 min on 16 vCPUs (AMD EPYC).", "Together these used 4.5 vCPU-hours."]}}